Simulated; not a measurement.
{"formula": "AuZn3", "space_group": "P6_3/mmc", "property": "plasma frequency and Fermi velocity", "method": {"name": "r²SCAN", "program": "The DFT code and BoltzTraP2 26.3.1", "known_error": "In our tests on 28 metals, its plasma frequencies missed the measured ones by 13% in the median and were mostly too high, most of all in the magnets Fe and FeSn, at 1.7 and 2.6 times the measured."}, "notes": ["BoltzTraP2 interpolated the bands from 135 irreducible k-points. The sums over the Fermi surface are at 300 K, without spin–orbit coupling. The plasma frequency is Drude's, unscreened. All electrons are taken to have one mean free path λ, which isn't calculated. Correlations that make electrons heavier are left out."], "caution": "The crystal's structure or ground state is in some doubt; see the notes after the results.", "structure": {"cell": {"a": 4.36, "c": 7.827}, "sites": [["Au", "2c", "1/3", "2/3", 0.25], ["Zn", "2b", 0, 0, 0.25], ["Zn", "4f", "1/3", "2/3", 0.5823]], "relaxed_in": "r²SCAN", "starting_structure": "a calculated one from the Alexandria database"}, "values": {"plasma_frequency_eV": 6.88, "rms_fermi_velocity_1e5_m_per_s": 12.4, "resistivity_times_mean_free_path_1e-16_ohm_m2": 13.2, "lowest_plasma_frequency_eV": 5.23, "highest_plasma_frequency_eV": 7.57, "resistivity_times_mean_free_path_along_best_axis_1e-16_ohm_m2": 11.3, "resistivity_times_mean_free_path_along_worst_axis_1e-16_ohm_m2": 20.1}, "ground_state": {"method": "r²SCAN", "program": "dft", "energy_above_hull_meV_per_atom": 20, "magnetic_order": "none"}, "notes_on_the_results": {"notes": ["The plasma frequency is 7.57 eV in the ab plane and 5.23 along c, with a root mean square of 6.88. On their own k-mesh, these sums have 0.19 states per eV and atom at the Fermi level.", "The resistivity times λ is 11.3 × 10⁻¹⁶ Ω m² in the ab plane and 20.1 along c, with a harmonic mean of 13.2.", "The remaining notes are on the crystal's structure and ground state.", "The crystal lies 20 meV per atom above another structure of this formula, a measured one (COD 1510324) in space group Pm-3n."]}, "run_times": {"this_property": ["r²SCAN single point with band energies, 2 runs (8 atoms, 405 k-points): 20 s (bands at 64 k-points) and 25 s (bands at 135 k-points) on 4 vCPUs (Intel Xeon).", "r²SCAN single point with band energies (8 atoms, 405 k-points, bands at 320 k-points): 14 s on 16 vCPUs (Intel Xeon).", "BoltzTraP2, band interpolation and Boltzmann transport, 2 runs (8 atoms, 6 bands): 11 s (64 irreducible k-points) and 11 s (135 irreducible k-points) on 4 vCPUs (AMD EPYC).", "Together these used 8.2 vCPU-minutes."]}}